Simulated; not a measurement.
{"formula": "Sr3Fe2RuO9", "space_group": "P-3m1", "property": "lattice thermal conductivity", "of": {"temperature_K": 300}, "method": {"name": "harmonic phonons by finite displacements in r²SCAN+U", "program": "Our DFT code for the forces and phonopy 4.13 for the interpolation, with our own scripts for the force constants and sums", "known_error": "In our tests of r²SCAN, 11 of 136 crystals with a measured structure had an imaginary mode, and in 7 crystals whose lowest mode was at 20i to 73i cm⁻¹, VASP's lay within 9 cm⁻¹ of it."}, "notes": ["The electrons are smeared by 0.15 eV, which weakens any anomaly that comes from the Fermi surface.", "r²SCAN can invent an imaginary mode in a magnetic metal: in our test it gave a stable ferromagnet (hcp Co) a large one, in two programs.", "The k-points can move a metal's low modes far: in our tests a denser mesh raised one by half in one metal, and made a large imaginary one real in another.", "The remaining notes are on the crystal's structure and ground state.", "r²SCAN+U can choose the wrong magnetic order, or give one to a crystal that really has none."], "caution": "Some of these results are doubtful; see the notes after them.", "values": {"conductivity_W_per_m_K": null}, "structure": {"cell": {"a": 5.513, "c": 6.772}, "sites": [["Sr", "1a", 0, 0, 0], ["Sr", "2d", "1/3", "2/3", 0.3293], ["Fe", "2d", "1/3", "2/3", 0.838], ["Ru", "1b", 0, 0, 0.5], ["O", "3e", 0.5, 0, 0], ["O", "6i", 0.1655, 0.8345, 0.665]], "relaxed_in": "r²SCAN+U (U = 2.5 eV on Fe)", "starting_structure": "a calculated one from the Alexandria database"}, "ground_state": {"method": "r²SCAN+U", "program": "our DFT code", "energy_above_hull_meV_per_atom": 17, "magnetic_order": "ferrimagnetic"}, "notes_on_the_results": {"notes": ["No conductivity was calculated, since the Boltzmann equation needs every phonon to be real.", "The imaginary modes weren't calculated again with more k-points, although too few can make one where the bands are steep.", "There are imaginary modes at 2 of the 4 wavevectors that were calculated. The lowest calculated mode is 99i cm⁻¹ at A. It has 100% of its kinetic energy on O. O moves furthest. So the crystal, as calculated, would distort at 0 K, unless zero-point motion prevents it. Heat can make such a structure stable, which harmonic phonons can't show.", "The remaining notes are on the crystal's structure and ground state.", "The crystal comes out as a metal with its U, which suits insulators: a U favours moments, and an order of charges or orbitals that would open a gap can be missed.", "The ground state leaves out spin–orbit coupling, which is strong on Ru, and can change or remove the moments, and with them the order and any gap."]}, "run_times": {"this_property": ["Our DFT code, r²SCAN+U single point, 57 runs (spin-polarised): from 15 s (15 atoms, 288 k-points) to 2.2 min (30 atoms, 144 k-points) on 16 vCPUs, summing to 75 min.", "phonopy, phonon spectrum and thermal properties from given force constants (15 atoms): 2 s on 4 vCPUs (AMD EPYC).", "phonopy, phonon density of states from given force constants (15 atoms): 1 s on 4 vCPUs (AMD EPYC).", "Together these used 20 vCPU-hours."]}}